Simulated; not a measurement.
{"property": "binding energies and charge levels of a defect pair", "host": "germanium", "formula": "Ge", "space_group": "Fd-3m", "defect": "Al on a site of Ge next to an interstitial Li", "symbol": "Al_Ge–Li_i", "method": "The defects' values and the gaps are calculated by DFT, and not measured. The main ones are the hybrid HSE06's, with r²SCAN's beside them where those were obtained. The program is the DFT code, a plane-wave PAW code, at 420 eV, with one mean-value k-point in each supercell. In every functional the cell is held at r²SCAN's lattice, and the host's sites and the distances between them are r²SCAN's. At each charge r²SCAN relaxed many starts in the small cell (sites, bonds made or broken, spins and random moves), and the best of those in the main cell. HSE06 then relaxed the best few at the charges that might be stable, with further starts where a carrier might settle on one atom. In the main cell the lowest states' energies add r²SCAN's change from that k-point to a 2×2×2 mesh. Charged cells have Kumagai and Oba's correction (Phys. Rev. B 89, 195205), by our own code, with the static permittivity. Band edges are the perfect crystal's in the same functional, a hybrid's from a coarse mesh plus r²SCAN's change to a fine one, and they aren't shifted to the measured gap. As a check of the size, r²SCAN's lowest structures were relaxed again in the large cell. There is no spin–orbit coupling, dispersion term or vibrational energy. Each run's spin is collinear and fixed. Open shells with no net spin were tried only on dangling bonds in a covalent crystal, or where some moments had turned over by themselves. Holes on separate anions were mostly tried only with parallel spins, so their net spin is undecided.", "known_error": "Against 60 measured levels of pairs, most of them in Si and none a deep one in an oxide, this method's HSE06 missed by 0.09 eV on average and by at most 0.42, so close levels or spins may be in the wrong order, and 14 of the 60 came out metastable or at or beyond a band's edge. Against 18 measured binding energies HSE06 missed by 0.21 eV on average and by at most 0.74, nearly always binding too strongly. Other functionals' values weren't checked against measurements. Levels in wide-gap oxides and nitrides are probably less sure, since they move with the share of exact exchange. The large cell moved about 95% of r²SCAN's levels and bindings by 0.09 eV or less, though it tends to move a layered host's further. Searching 61 defects again, with three times the random moves, found a lower state in HSE06 for 5 of them, by 0.2 to 0.5 eV, and at 7 of 183 stable charges.", "definitions": "The two parts are nearest neighbours of their kinds of site, and an interstitial lies beside its partner or on an atom beside it. A binding energy is the separate parts' energy less the pair's, so it's positive where they attract. At a fixed charge the parts share it in the cheapest way that their counted states allow, which may leave a hole (h⁺) or an electron (e⁻) to the crystal. At a given Fermi level each has its own stable charge, and electrons come and go at that level. A neutral defect is the lowest of its neutral state and its charged ones with their carriers given to the crystal, at the band's edge or self-trapped. Each charge has the lowest sites, shape and spin that were found for it, so a level may join states on unlike sites. Levels are thermodynamic. Stable charges, structures and unlabelled values are HSE06's. A level at or just beyond an edge is of a localised state, and may lie inside the real gap, above all where HSE06's is too narrow. Another functional's values are for the same charges, from its own valence band, and may lie outside its own gap. They're left out where no such state was obtained in it, or its lowest isn't counted. A state isn't counted if a carrier has over 30% of its weight spread on the far half of the atoms, so shallow, hydrogen-like levels are missing, and such a donor or acceptor shows as charged across the gap. Nor is one in which the host breaks down at an extreme charge, by joining its anions with more holes than the parts bring or by further atoms leaving their sites, though most that have a milder charge's shape do count, as do most pairs with v_O at +2. Such states weren't searched in full. A state's energy is its cell's less the perfect cell's, with its electrons exchanged at the valence band's top and no reservoir for its atoms. Its nearest atoms are in Å from its middle. An atom's moment is the spin in its share of the cell, which can be a neighbour's dangling bond's. A small v is a vacancy.", "notes_with_values_in_HSE06_unless_they_name_another_method": [], "band_gap_eV": {"HSE06": 0.75, "r2SCAN": 0.35}, "binding_energies": {"at_fixed_charge": [{"reaction": "Al_Ge(-1) + Li_i(+1) → Al_Ge–Li_i(0)", "binding_eV": {"HSE06": 0.34, "r2SCAN": 0.32, "r2SCAN_in_the_large_cell": 0.32}}], "by_fermi_level_in_HSE06": [{"fermi_level": "the valence band's top", "reaction": "Al_Ge(-1) + Li_i(+1) → Al_Ge–Li_i(0)", "binding_eV": {"HSE06": 0.34}}, {"fermi_level": "mid-gap", "reaction": "Al_Ge(-1) + Li_i(+1) → Al_Ge–Li_i(0)", "binding_eV": {"HSE06": 0.34}}, {"fermi_level": "the conduction band's bottom", "reaction": "Al_Ge(-1) + Li_i(+1) → Al_Ge–Li_i(0)", "binding_eV": {"HSE06": 0.34}}], "between_neutral_defects_in_HSE06": {"binding_eV": {"HSE06": 1.09}, "with_their_carriers_in_the_crystal": ["Al_Ge(-1)", "Li_i(+1)"]}}, "stable_charges_in_HSE06": [0], "charge_transition_levels": [], "parts_alone": {"Al_Ge": {"stable_charges_in_HSE06": [-1], "charge_transition_levels": []}, "Li_i": {"stable_charges_in_HSE06": [1], "charge_transition_levels": []}}, "states": [{"method": "HSE06, with r²SCAN's change to the finer mesh in its energy", "charge": 0, "stable_for_fermi_levels_eV": [0.0, 0.75], "net_spin_μB": 0, "structure": "One Al lies on a 4-fold site of Ge, with 4 Ge at 2.42 to 2.50 Å and 1 Li at 2.54 Å. One Li lies between the sites, with 1 Al at 2.54 Å and 9 Ge at 2.57 to 2.88 Å. Those two atoms are 2.54 Å apart.", "energy_eV": {"HSE06": 3552.972}, "of_which_Kumagai_Oba_correction_eV": 0, "nearest_atoms": ["Al 0.74 0.73 0.73", "Li -0.74 -0.73 -0.73", "Ge 2.13 2.13 2.14", "Ge -0.76 2.07 -0.75", "Ge 2.07 -0.76 -0.75", "Ge -0.76 -0.76 2.07", "Ge -2.23 0.71 -2.23", "Ge 0.72 -2.23 -2.23", "Ge -2.23 -2.23 0.72", "Ge -0.77 -0.77 -3.61", "Ge -3.62 -0.77 -0.76", "Ge -0.77 -3.62 -0.76"], "next_state_found": {"method": "HSE06, with r²SCAN's change to the finer mesh in its energy", "higher_by_eV": {"HSE06": 0.03}, "net_spin_μB": 0, "structure": "One Al lies on a 4-fold site of Ge, with 4 Ge at 2.45 to 2.50 Å and 1 Li at 2.84 Å. One Li lies between the sites, with 9 Ge at 2.51 to 2.89 Å and 1 Al at 2.84 Å. Those two atoms are 2.84 Å apart."}}], "search": {"charges_tried": [-2, -1, 0, 1, 2], "r2SCAN_relaxations_in_the_small_cell": 249, "r2SCAN_relaxations_in_the_main_cell": 14, "HSE06_relaxations": 2}, "host_crystal": {"lattice": "relaxed in r²SCAN", "primitive_cell_Å": ["0.0000 2.8377 -2.8377", "-2.8373 -2.8377 0.0000", "0.0000 2.8377 2.8377"], "atoms_Å": ["Ge -2.1280 0.7094 -2.1283", "Ge -0.7093 2.1283 2.1283"], "static_permittivity_in_r2SCAN_xx_yy_zz": [17.6, 17.6, 17.6], "supercells": {"small": {"atoms": 64, "nearest_image_Å": 11.3}, "main": {"atoms": 216, "nearest_image_Å": 17.0, "matrix": [[3, 6, 3], [3, 0, 3], [3, 0, -3]], "k_point": [0.23, -0.23, -0.25]}, "large": {"atoms": 440, "nearest_image_Å": 23.7}}}, "run_times": ["search of many r²SCAN relaxations, four at a time, in the small cell, 9 runs (64 to 65 atoms): 490 to 2,556 s each on 16 vCPUs (AMD EPYC).", "r²SCAN relaxation, in the main cell: 79 s on 32 vCPUs (AMD EPYC).", "r²SCAN relaxation, in the main cell, 14 runs: 6 to 11 s each on one H100.", "HSE06 band edges, in the primitive cell (2 atoms): 10 s on 32 vCPUs (AMD EPYC).", "r²SCAN band edges, in the primitive cell, 2 runs (2 atoms): 6 to 20 s each on 32 vCPUs (AMD EPYC).", "HSE06 relaxation, in the main cell, 3 runs: 16 to 18 s each on one H100.", "r²SCAN single point, in the main cell on 2×2×2 k-points: 239 s on 32 vCPUs (AMD EPYC).", "r²SCAN single point, in the main cell on 2×2×2 k-points, 8 runs: 10 to 19 s each on one H100.", "r²SCAN single point, in the main cell, 2 runs: 5 s each on one H100.", "r²SCAN relaxation, in the large cell, 2 runs: 14 to 17 s each on one H100."]}